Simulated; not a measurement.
{"formula": "C13H15NO4", "space_group": "P-1", "property": "band gap under pressure", "method": {"name": "r²SCAN+rVV10, from cells of slightly less and more volume with the shape and atoms relaxed, at 0 K", "program": "dft", "known_error": "In our tests of r²SCAN on nine mostly stiff crystals without moments, the gap's dE/d ln V was on average 1.0 eV from the measured one and its dE/dP 7 meV per GPa, though a soft crystal's error per GPa can be many times that."}, "notes": ["The remaining notes are on the crystal's structure and ground state.", "In a crystal of molecules, the gap in r²SCAN+rVV10 was typically 35 to 45% narrower than by G₀W₀ in our tests."], "caution": "Some of these results are doubtful; see the notes after them.", "structure": {"cell": {"a": 7.211, "b": 8.069, "c": 10.235, "alpha": 91.41, "beta": 101.76, "gamma": 95.85}, "sites": [["C", "2i", 0.0662, 0.2772, 0.3645], ["C", "2i", 0.1718, 0.1089, 0.739], ["C", "2i", 0.19, 0.456, 0.1612], ["C", "2i", 0.1894, 0.5308, 0.2853], ["C", "2i", 0.2152, 0.2653, 0.7872], ["C", "2i", 0.2406, 0.7028, 0.3091], ["C", "2i", 0.2452, 0.5542, 0.0625], ["C", "2i", 0.2523, 0.479, 0.933], ["C", "2i", 0.2863, 0.423, 0.7289], ["C", "2i", 0.2918, 0.8002, 0.2079], ["C", "2i", 0.2957, 0.7256, 0.0846], ["C", "2i", 0.3953, 0.0643, 0.1398], ["C", "2i", 0.4072, 0.7739, 0.5266], ["H", "2i", 0.0232, 0.2387, 0.456], ["H", "2i", 0.059, 0.7342, 0.7173], ["H", "2i", 0.1163, 0.0131, 0.7973], ["H", "2i", 0.1471, 0.3245, 0.1401], ["H", "2i", 0.1727, 0.2001, 0.3411], ["H", "2i", 0.1859, 0.0761, 0.6386], ["H", "2i", 0.1878, 0.4541, 0.6387], ["H", "2i", 0.2831, 0.0597, 0.0497], ["H", "2i", 0.3372, 0.7961, 0.005], ["H", "2i", 0.3813, 0.8262, 0.6193], ["H", "2i", 0.4246, 0.4144, 0.7021], ["H", "2i", 0.4276, 0.1918, 0.1811], ["H", "2i", 0.4434, 0.6461, 0.5407], ["H", "2i", 0.4758, 0.1493, 0.5034], ["H", "2i", 0.4758, 0.9784, 0.884], ["O", "2i", 0.1421, 0.4483, 0.3894], ["O", "2i", 0.1968, 0.3101, 0.9152], ["O", "2i", 0.2343, 0.7764, 0.4291], ["O", "2i", 0.335, 0.9651, 0.2398], ["N", "2i", 0.3041, 0.5518, 0.835]], "relaxed_in": "r²SCAN+rVV10", "starting_structure": "a measured one from the Crystallography Open Database"}, "values": {"gap_slope_with_pressure_meV_per_GPa": null, "gap_slope_with_log_volume_eV": null, "least_direct_gap_slope_with_log_volume_eV": null, "hydrostatic_bulk_modulus_GPa": null}, "ground_state": {"method": "r²SCAN+rVV10", "program": "dft", "energy_above_hull_meV_per_atom": 271, "band_gap_eV": 2.99, "magnetic_order": "none"}, "notes_on_the_results": {"notes": ["Under pressure the cell has a strain that costs next to nothing, so no slope is given.", "Its elastic constants didn't settle whether the structure is mechanically stable, and these results are for it with its symmetry kept.", "The remaining notes are on the crystal's structure and ground state.", "Its volume ends 6% smaller than in the measured structure from which it began. The calculation leaves out thermal and zero-point expansion."]}, "run_times": {"this_property": ["r²SCAN+rVV10 relaxation in a fixed cell, 7 runs (66 atoms, 75 k-points): from 43 s (1 step) to 2.7 min (9 steps) on 16 vCPUs (Intel Xeon), summing to 15 min."]}}